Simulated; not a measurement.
{"formula": "SrLa2Al2O7", "space_group": "I4/mmm", "property": "band gap under pressure", "method": {"name": "r²SCAN, from cells of slightly less and more volume with the shape and atoms relaxed, at 0 K", "program": "dft", "known_error": "In our tests of r²SCAN on nine mostly stiff crystals without moments, the gap's dE/d ln V was on average 1.0 eV from the measured one and its dE/dP 7 meV per GPa, though a soft crystal's error per GPa can be many times that."}, "notes": ["The remaining notes are on the crystal's structure and ground state.", "The gap in r²SCAN is typically 20 to 30% too narrow, by our tests."], "caution": "Some of these results are doubtful; see the notes after them.", "values": {"gap_slope_with_pressure_meV_per_GPa": -5.0, "gap_slope_with_log_volume_eV": 0.87, "least_direct_gap_slope_with_log_volume_eV": 1.9, "hydrostatic_bulk_modulus_GPa": 176}, "measured": ["Measured: bulk modulus 137 GPa."], "structure": {"cell": {"a": 3.751, "c": 20.582}, "sites": [["Sr", "2a", 0, 0, 0], ["La", "4e", 0, 0, 0.1801], ["Al", "4e", 0, 0, 0.4107], ["O", "2b", 0, 0, 0.5], ["O", "4e", 0, 0, 0.2992], ["O", "8g", 0, 0.5, 0.099]], "relaxed_in": "r²SCAN", "starting_structure": "a calculated one from the Materials Project"}, "ground_state": {"method": "r²SCAN", "program": "dft", "energy_above_hull_meV_per_atom": 8, "band_gap_eV": 3.31, "magnetic_order": "none"}, "notes_on_the_results": {"notes": ["With 2% less and more volume (steps of 0.02 in ln V), and the shape and atoms relaxed, the pressure changes by +3.67 and −3.37 GPa, which is a bulk modulus of 176 GPa. Each 1% of volume changes a by 0.29% and c by 0.43%.", "The r²SCAN gap changes by −20 meV when squeezed and by +15 meV when stretched, so dE/d ln V is 0.87 eV and dE/dP is −5.0 meV per GPa.", "The least direct gap changes by −41 meV when squeezed and by +35 meV when stretched, so its dE/d ln V is 1.90 eV and its dE/dP is −10.8 meV per GPa.", "A slope of under 1 eV in the volume is within the method's error, so even its sign is unsure."]}, "run_times": {"this_property": ["r²SCAN relaxation in a fixed cell, 5 runs (12 atoms, 256 k-points): from 7 s (2 steps) to 16 s (5 steps) on 16 vCPUs (AMD EPYC), summing to 55 s.", "r²SCAN single point with band energies, 3 runs (12 atoms, 72 k-points, bands at 29 k-points): 8 to 11 s each on 4 vCPUs (AMD EPYC), summing to 29 s.", "Together these used 17 vCPU-minutes."]}}